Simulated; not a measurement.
{"formula": "C8H9NO9Zn", "space_group": "P-1", "property": "effective masses", "method": {"name": "r²SCAN+rVV10 without spin–orbit coupling or phonons, as the bare bands' conductivity masses, averaged over each edge's carriers at 300 K", "program": "The DFT code and BoltzTraP2 26.3.1"}, "notes": ["A carrier's mass is the harmonic mean over directions.", "The distance to the next band is the least at one k-point, among the states within 0.1 eV of the edge.", "A density-of-states mass gives the effective density of states at 300 K, and can lie under the conductivity mass where a band isn't parabolic.", "Values are capped at 50 mₑ. A heavier mass is only rough, and the interpolation's noise can make it far too light.", "Coordinates of k are in the reciprocal axes of the conventional cell.", "The remaining notes are on the crystal's structure and ground state.", "The gap in r²SCAN+rVV10 is typically 20 to 30% too narrow, by our tests."], "caution": "Some of these results are doubtful; see the notes after them.", "values": {"electron_mass_mₑ": 12, "electron_masses_by_direction_mₑ": {"at 11° from [1−10]": 4.9, "at 14° from [110]": 33, "at 4° from the normal to the ab plane": "over 50"}, "electron_density_of_states_mass_mₑ": 10, "effective_density_of_conduction_states_at_300_K_per_cm3": 8.2e+20, "conduction_bottom_at": "Γ", "distance_to_the_next_conduction_band_eV": 0.02, "hole_mass_mₑ": 12, "hole_masses_by_direction_mₑ": {"at 12° from b": 5.8, "at 27° from [10−1]": 20, "at 14° from [101]": 38}, "hole_density_of_states_mass_mₑ": 13, "effective_density_of_valence_states_at_300_K_per_cm3": 1.1e+21, "valence_top_at": "near k = (0.07, −0.15, 0.34)", "distance_to_the_next_valence_band_eV": 0.0}, "structure": {"cell": {"a": 6.878, "b": 7.21, "c": 10.612, "alpha": 97.47, "beta": 91.79, "gamma": 100.31}, "sites": [["N", "2i", 0.158, 0.139, 0.0931], ["H", "2i", 0.029, 0.4887, 0.3384], ["H", "2i", 0.0942, 0.1369, 0.44], ["H", "2i", 0.135, 0.3389, 0.5263], ["H", "2i", 0.1934, 0.9452, 0.2744], ["H", "2i", 0.1818, 0.513, 0.1004], ["H", "2i", 0.2501, 0.4726, 0.3171], ["H", "2i", 0.2738, 0.005, 0.8679], ["H", "2i", 0.2862, 0.6993, 0.925], ["H", "2i", 0.3509, 0.0999, 0.3542], ["Zn", "2i", 0.2645, 0.7789, 0.4863], ["C", "2i", 0.2239, 0.4448, 0.011], ["C", "2i", 0.2242, 0.2502, 0.993], ["C", "2i", 0.2773, 0.1566, 0.8807], ["C", "2i", 0.2821, 0.547, 0.9125], ["C", "2i", 0.3279, 0.2589, 0.7807], ["C", "2i", 0.3324, 0.4556, 0.797], ["C", "2i", 0.3752, 0.1539, 0.6574], ["C", "2i", 0.3862, 0.5759, 0.693], ["O", "2i", 0.0351, 0.2262, 0.4975], ["O", "2i", 0.055, 0.2035, 0.1732], ["O", "2i", 0.16, 0.5633, 0.3308], ["O", "2i", 0.2055, 0.9809, 0.0917], ["O", "2i", 0.244, 0.9915, 0.3614], ["O", "2i", 0.2475, 0.5754, 0.6107], ["O", "2i", 0.3218, 0.9763, 0.6428], ["O", "2i", 0.4449, 0.3251, 0.2995], ["O", "2i", 0.4646, 0.251, 0.5789]], "relaxed_in": "r²SCAN+rVV10", "starting_structure": "a measured one from the Crystallography Open Database"}, "ground_state": {"method": "r²SCAN+rVV10", "program": "dft", "energy_above_hull_meV_per_atom": 247, "magnetic_order": "none"}, "notes_on_the_results": {"notes": ["Electrons, whose edge lies at Γ: 4.91 mₑ at 11° from [1−10], 33.3 at 14° from [110] and 70 at 4° from the normal to the ab plane, with a harmonic mean of 12.1. Their density-of-states mass, with all bands and valleys, is 10.2 mₑ. At the edge's own wavevector, the next band lies 0.17 eV higher. Among the states within 0.1 eV of the edge, that vertical distance falls to about 0.02 eV.", "The valence band comes within 0.02 eV of its top at Γ too.", "HSE06 puts the valence top at zone-boundary point k = (0, 0, 0.5), so the holes' masses may differ from these.", "The remaining notes are on the crystal's structure and ground state.", "Its volume ends 6% smaller than in the measured structure from which it began. The calculation leaves out thermal and zero-point expansion."], "on_the_method": {"known_error": "We have no test on bands as narrow as its electrons' and holes', whose masses depend strongly on the functional, and whose real carriers often hop as small polarons."}}, "run_times": {"this_property": ["r²SCAN+rVV10 single point with band energies, 6 runs (56 atoms, 24 k-points): from 8 s (bands at 1 k-point) to 59 s (bands at 320 k-points) on 16 vCPUs (AMD EPYC), summing to 3.8 min.", "BoltzTraP2, band interpolation and Boltzmann transport (56 atoms, 9 bands, 464 irreducible k-points): 4 s on 4 vCPUs (AMD EPYC).", "Together these used 61 vCPU-minutes."]}}